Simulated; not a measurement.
{"formula": "Rb2PbO3", "space_group": "Cmc2_1", "property": "effective masses", "method": {"name": "r²SCAN without spin–orbit coupling or phonons, as the bare bands' conductivity masses, averaged over each edge's carriers at 300 K", "program": "The DFT code and BoltzTraP2 26.3.1"}, "notes": ["A carrier's mass is the harmonic mean over directions.", "The distance to the next band is the least at one k-point, among the states within 0.1 eV of the edge.", "The remaining notes are on the crystal's structure and ground state.", "The gap in r²SCAN is typically 20 to 30% too narrow, by our tests."], "caution": "Some of these results are doubtful; see the notes after them.", "structure": {"cell": {"a": 10.932, "b": 7.411, "c": 6.048}, "sites": [["Rb", "8b", 0.1622, 0.143, 0], ["Pb", "4a", 0, 0.4069, 0.4741], ["O", "4a", 0, 0.1391, 0.4014], ["O", "8b", 0.1295, 0.5216, 0.2343]], "relaxed_in": "r²SCAN", "starting_structure": "a measured one from the Crystallography Open Database"}, "values": {"electron_mass_mₑ": 0.51, "electron_masses_by_direction_mₑ": {"along c": 0.38, "along a": 0.59, "along b": 0.63}, "electron_density_of_states_mass_mₑ": 0.5, "effective_density_of_conduction_states_at_300_K_per_cm3": 9e+18, "conduction_bottom_at": "Γ", "distance_to_the_next_conduction_band_eV": 1.88, "hole_mass_mₑ": 9.1, "hole_masses_by_direction_mₑ": {"along c": 3.6, "along a": 36, "along b": 43}, "hole_density_of_states_mass_mₑ": 12, "effective_density_of_valence_states_at_300_K_per_cm3": 1e+21, "valence_top_at": "Γ", "distance_to_the_next_valence_band_eV": 0.0}, "ground_state": {"method": "r²SCAN", "program": "dft", "energy_above_hull_meV_per_atom": 0, "magnetic_order": "none"}, "notes_on_the_results": {"on_the_method": {"known_error": "We have no test on bands as narrow as its holes', whose masses depend strongly on the functional, and whose real carriers often hop as small polarons, while in our tests the electrons' masses of 12 semiconductors were 8% off HSE06's."}}, "run_times": {"this_property": ["r²SCAN single point with band energies, 3 runs (12 atoms, 36 k-points): from 11 s (bands at 1 k-point) to 39 s (bands at 48 k-points) on 4 vCPUs (AMD EPYC), summing to 74 s.", "r²SCAN single point with band energies, 4 runs (12 atoms, 36 k-points): from 17 s (bands at 214 k-points) to 32 s (bands at 238 k-points) on 16 vCPUs (AMD EPYC), summing to 98 s.", "BoltzTraP2, band interpolation and Boltzmann transport (12 atoms, 9 bands, 507 irreducible k-points): 20 s on 4 vCPUs (AMD EPYC).", "Together these used 32 vCPU-minutes."]}}